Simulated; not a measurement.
{"formula": "C17H14AgClN2O5", "space_group": "P2_1/m", "property": "spin–orbit splittings at the band edges", "method": {"name": "r²SCAN with spin–orbit coupling", "program": "dft", "known_error": "In our tests on 11 semiconductors with no atom heavier than tellurium, r²SCAN's split-off energies were typically 5% under the measured ones (in Carrier and Wei, arXiv:cond-mat/0403409), while its gaps are usually too narrow, and its spin splittings have had only one test against measurement (Sakano et al., arXiv:1205.3005)."}, "notes": ["The bands, and so the gap, were made self-consistent with spin–orbit coupling, with no atom moved.", "The crystal has an inversion, which with time reversal keeps every level twofold, so no band's spins are split.", "Coordinates of k are in the reciprocal axes of the conventional cell.", "The remaining notes are on the crystal's structure and ground state.", "r²SCAN+rVV10 puts Cu's and Ag's filled d levels too high, so such a compound's gap is typically 0.6 to 1.1 eV too narrow, and can close."], "values": {"r²SCAN_gap_without_the_coupling_eV": 1.6, "r²SCAN_gap_with_the_coupling_eV": 1.58, "valence_top_at": "zone-boundary point k = (0.5, 0, 0)", "conduction_bottom_at": "zone-boundary point k = (0.5, 0, 0)", "valence_spin_splitting_meV": 0, "valence_spin_splitting_coefficient_α_eV_Å": 0, "conduction_spin_splitting_meV": 0, "conduction_spin_splitting_coefficient_α_eV_Å": 0}, "structure": {"cell": {"a": 5.227, "b": 15.278, "c": 10.776, "beta": 101.7}, "sites": [["Ag", "2a", 0, 0, 0], ["C", "2e", 0.0096, 0.25, 0.6566], ["C", "2e", 0.8206, 0.25, 0.5313], ["C", "2e", 0.926, 0.25, 0.4117], ["C", "4f", 0.0788, 0.0014, 0.458], ["C", "4f", 0.2224, 0.0043, 0.382], ["C", "4f", 0.3465, 0.0709, 0.8282], ["C", "4f", 0.3801, 0.5795, 0.8455], ["C", "4f", 0.3874, 0.0048, 0.2939], ["C", "4f", 0.4513, 0.0828, 0.2382], ["C", "4f", 0.4917, 0.5736, 0.2583], ["O", "2e", 0.0155, 0.25, 0.1428], ["O", "2e", 0.309, 0.25, 0.0014], ["O", "2e", 0.5854, 0.25, 0.528], ["O", "4f", 0.0917, 0.6726, 0.0516], ["N", "4f", 0.2783, 0.5041, 0.8779], ["H", "2e", 0.1383, 0.25, 0.4287], ["H", "2e", 0.2129, 0.25, 0.6471], ["H", "4f", 0.0301, 0.6931, 0.289], ["H", "4f", 0.1497, 0.6928, 0.6448], ["H", "4f", 0.2691, 0.1304, 0.8603], ["H", "4f", 0.3251, 0.6385, 0.8889], ["H", "4f", 0.371, 0.1449, 0.2602], ["H", "4f", 0.4473, 0.6356, 0.2979], ["Cl", "2e", 0.0364, 0.25, 0.0109]], "relaxed_in": "r²SCAN+rVV10", "starting_structure": "a measured one from the Crystallography Open Database"}, "ground_state": {"method": "r²SCAN+rVV10", "program": "dft", "energy_above_hull_meV_per_atom": 538, "magnetic_order": "none"}, "notes_on_the_results": {"notes": ["Without the coupling, neither edge is a threefold level that lies clear of the other bands, so no split-off energy is given.", "The remaining notes are on the crystal's structure and ground state.", "Its volume ends 6% smaller than in the measured structure from which it began. The calculation leaves out thermal and zero-point expansion."]}, "run_times": {"this_property": ["r²SCAN single point, 2 runs (80 atoms): 13 s (20 k-points) and 24 s (48 k-points) on 16 vCPUs (AMD EPYC).", "r²SCAN single point with band energies, 2 runs (80 atoms, 20 k-points): 12 s (bands at 11 k-points) and 25 s (bands at 29 k-points) on 16 vCPUs (AMD EPYC).", "r²SCAN+SOC single point with band energies (80 atoms, 20 k-points, with a search for the band edges over many further k-points): 59 s on 16 vCPUs (AMD EPYC).", "Together these used 35 vCPU-minutes."]}}